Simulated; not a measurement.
{"formula": "Ag3Bi3NpS8", "space_group": "R-3m", "property": "band gap", "method": {"name": "HSE06, without phonons or spin–orbit coupling", "program": "dft", "known_error": "We have no test on such magnets, and in our tests on four magnetic dioxides of actinides HSE06 missed the measured gap by 0.3 eV on average."}, "notes": ["The least direct gap is taken within one spin.", "Spin–orbit coupling, which is left out, may narrow or close this gap.", "In our tests on 266 insulators with bismuth, it took 0.45 eV off the gap in the median, and up to 1.7.", "HSE06 with spin–orbit coupling isn't set up here for magnets.", "Coordinates of k are in the reciprocal axes of the conventional cell.", "The remaining notes are on the crystal's structure and ground state.", "A partly filled 5f shell has several states in r²SCAN, and a calculation can end in one that is up to 0.1 eV per atom above the lowest, with another gap and another ranking of the magnetic orders.", "The ground state's moments on neptunium are the spins alone, without the orbital moments that spin–orbit coupling brings. The real moments on neptunium, and their order, may be quite different, or they may vanish.", "r²SCAN puts the filled 5f levels of neptunium too high and the empty ones too low, so the real gap may be much wider than r²SCAN's.", "r²SCAN can choose the wrong magnetic order, or give one to a crystal that really has none."], "caution": "Some of these results are doubtful; see the notes after them.", "values": {"band_gap_eV": 1.1, "gap_type": "indirect", "valence_top_at": "zone-boundary point k = (0, 0.5, 1)", "conduction_bottom_at": "Γ", "least_direct_gap_eV": 1.68, "least_direct_gap_at": "zone-boundary point k = (0, 0.5, 1)", "band_gap_with_spin_orbit_eV": null}, "structure": {"cell": {"a": 8.108, "c": 18.572}, "sites": [["Ag", "9d", 0.5, 0, 0.5], ["Bi", "9e", 0.5, 0, 0], ["Np", "3a", 0, 0, 0], ["S", "6c", 0, 0, 0.2468], ["S", "18h", 0.1604, 0.8396, 0.0819]], "relaxed_in": "r²SCAN", "starting_structure": "a calculated one from the Alexandria database"}, "ground_state": {"method": "r²SCAN", "program": "dft", "energy_above_hull_meV_per_atom": 8, "band_gap_eV": 0.61, "magnetic_order": "ferromagnetic", "kind_of_order_is_decided_in_this_method": false}, "notes_on_the_results": {"notes": ["Both edges belong to the majority spin.", "HSE06's state is the lower of two that were found with the d or f orbitals filled differently, by 11 meV per atom.", "The remaining notes are on the crystal's structure and ground state.", "The magnetic order is undecided, since the states that were compared may fill their orbitals differently."]}, "run_times": {"this_property": ["HSE06 single point with band energies, with its SCF unconverged (15 atoms, 3×3×3 k-mesh, bands at 3 k-points, spin-polarised): 59 s on 16 vCPUs (Intel Xeon).", "HSE06 single point with band energies, 2 runs (15 atoms, 3×3×3 k-mesh, bands at 3 k-points, spin-polarised): 3.4 to 4.4 min each on 16 vCPUs (Intel Xeon).", "PBEsol+U single point, 2 runs (15 atoms, 9 k-points, spin-polarised): 7 to 9 s each on 4 vCPUs (AMD EPYC).", "PBEsol+U search for the lowest filling of the orbitals (15 atoms, 9 k-points, spin-polarised, light settings): 51 s on 4 vCPUs (AMD EPYC).", "Together these used 2.4 vCPU-hours."]}}